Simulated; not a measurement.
{"formula": "Zr4CuP", "space_group": "P4/mcc", "property": "dilute substitutional solute", "of": {"solute": "Al"}, "method": {"name": "r²SCAN supercell, relaxed in a fixed cell and corrected for its strain", "program": "dft", "known_error": "In pure non-magnetic metals, plain r²SCAN missed 22 measured heats of solution by 0.13 eV on average and up to 0.5, 32 changes of volume by 0.6 Å³ and up to 3.8, with transition metals' the worst, and 18 bindings with a vacancy by 0.07 eV and up to 0.2, and all three heats at saturation were 0.3 to 0.7 eV too high; no compound was checked."}, "notes": ["One atom of Al took the place of one of P or Cu or Zr in a supercell of 48 atoms that repeats every 10.6 Å, and the atoms were relaxed in the fixed cell. Each of three unlike sites was calculated."], "structure": {"cell": {"a": 6.499, "c": 5.355}, "sites": [["Zr", "8m", 0.1599, 0.3465, 0], ["Cu", "2a", 0, 0, 0.25], ["P", "2c", 0.5, 0.5, 0.25]], "relaxed_in": "r²SCAN", "starting_structure": "a calculated one from the Materials Project"}, "values": {"replaces": "P", "heat_of_solution_from_its_element_eV": -1.61, "chemical_potential_of_the_replaced_atom_for_that_heat_from_its_element_eV": -3.6, "heat_of_solution_at_saturation_eV": -0.49, "change_of_volume_Å3_per_solute_atom": 7.6}, "ground_state": {"method": "r²SCAN", "program": "dft", "energy_above_hull_meV_per_atom": 65, "magnetic_order": "none"}, "notes_on_the_results": {"notes": ["Its heat of solution on P is −1.61 eV, counted from fcc Al (space group Fm-3m), so dissolving it gives off heat. By these energies the host lies above a mixture of other phases, and so can't grow in equilibrium. The conditions that those would set stand in for its growth, with a chemical potential, counted from the element at 0 K, of −3.60 eV for P. The heat would be −1.06 eV on Cu and 0.46 eV on Zr. At saturation the heat on P is −0.49 eV, with chemical potentials, counted from the elements at 0 K, of −1.12 eV for Al and −3.60 eV for P, in equilibrium with solid Zr₇Cu₁₀ from the Materials Project, solid Zr₂Cu from the Materials Project, solid Zr₃P from the Materials Project and solid Zr₄Al₃ from the Materials Project. With little or no cost even then, it may dissolve far beyond the dilute limit, or form a compound that isn't listed. The host lies 65 meV per atom above its competing phases of other formulas, and is taken as level with them for the chemical potentials, which is a convention: setting them by the host and some of those phases could move a heat by many times that much.", "With the Al on P, relaxing moves the nearest atoms: 2 P by 0.19 Å inwards; 8 Zr by 0.08 Å outwards. The Al stays on the site, and as nearest neighbours has 2 P at 2.49 Å and 8 Zr at 2.85 Å. By the cell's stress and the host's bulk modulus, each atom of Al would swell the crystal by 7.6 Å³, or 40% of a mean atom's volume. For the fixed cell's strain, 0.02 eV has been taken off its energy there. This state has no moments, and no run started with one on the solute.", "On Cu the Al would change the volume by +4.7 Å³, and has 2 Cu at 2.69 Å and 8 Zr at 2.85 Å. On Zr it would change the volume by −3.9 Å³, and has 2 Cu at 2.59 Å, 3 Zr at 2.90 to 3.16 Å and 2 P at 3.07 Å.", "No site between the atoms was calculated. Each cell was relaxed again after the Al had been pushed 0.3 Å off its place, so that no symmetry could hold it. That gained no more than 0.02 eV. A lower form may still have been missed. Zero-point motion and the entropy of vibrations are left out."]}, "run_times": {"this_property": ["Choice of a supercell: 3 s on 16 vCPUs (AMD EPYC).", "r²SCAN single point, 9 runs: from 7 s (12 atoms, 768 k-points) to 3.3 min (48 atoms, 192 k-points) on 16 vCPUs, summing to 10 min.", "r²SCAN relaxation in a fixed cell, 9 runs (48 atoms, 3×3×3 k-mesh): from 24 s (4 steps) to 2.0 min (5 steps) on 16 vCPUs, summing to 7.8 min.", "Together these used 4.9 vCPU-hours.", "Its runs, timed or not, include those on the perfect crystal, but not any shared ones behind its elements' energies and its competing phases."]}}